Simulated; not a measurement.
{"property": "binding energies and charge levels of a defect pair", "host": "silicon", "formula": "Si", "space_group": "Fd-3m", "defect": "B on a site of Si next to an interstitial Na", "symbol": "B_Si–Na_i", "method": "The defects' values and the gaps are calculated by DFT, and not measured. The main ones are the hybrid HSE06's, with r²SCAN's beside them where those were obtained. The program is the DFT code, a plane-wave PAW code, at 420 eV, with one mean-value k-point in each supercell. In every functional the cell is held at r²SCAN's lattice, and the host's sites and the distances between them are r²SCAN's. At each charge r²SCAN relaxed many starts in the small cell (sites, bonds made or broken, spins and random moves), and the best of those in the main cell. HSE06 then relaxed the best few at the charges that might be stable, with further starts where a carrier might settle on one atom. In the main cell the lowest states' energies add r²SCAN's change from that k-point to a 2×2×2 mesh. Charged cells have Kumagai and Oba's correction (Phys. Rev. B 89, 195205), by our own code, with the static permittivity. Band edges are the perfect crystal's in the same functional, a hybrid's from a coarse mesh plus r²SCAN's change to a fine one, and they aren't shifted to the measured gap. As a check of the size, r²SCAN's lowest structures were relaxed again in the large cell. There is no spin–orbit coupling, dispersion term or vibrational energy. Each run's spin is collinear and fixed. Open shells with no net spin were tried only on dangling bonds in a covalent crystal, or where some moments had turned over by themselves. Holes on separate anions were mostly tried only with parallel spins, so their net spin is undecided.", "known_error": "Against 60 measured levels of pairs, most of them in Si and none a deep one in an oxide, this method's HSE06 missed by 0.09 eV on average and by at most 0.42, so close levels or spins may be in the wrong order, and 14 of the 60 came out metastable or at or beyond a band's edge. Against 18 measured binding energies HSE06 missed by 0.21 eV on average and by at most 0.74, nearly always binding too strongly. Other functionals' values weren't checked against measurements. Levels in wide-gap oxides and nitrides are probably less sure, since they move with the share of exact exchange. The large cell moved about 95% of r²SCAN's levels and bindings by 0.09 eV or less, though it tends to move a layered host's further. Searching 61 defects again, with three times the random moves, found a lower state in HSE06 for 5 of them, by 0.2 to 0.5 eV, and at 7 of 183 stable charges.", "definitions": "The two parts are nearest neighbours of their kinds of site, and an interstitial lies beside its partner or on an atom beside it. A binding energy is the separate parts' energy less the pair's, so it's positive where they attract. At a fixed charge the parts share it in the cheapest way that their counted states allow, which may leave a hole (h⁺) or an electron (e⁻) to the crystal. At a given Fermi level each has its own stable charge, and electrons come and go at that level. A neutral defect is the lowest of its neutral state and its charged ones with their carriers given to the crystal, at the band's edge or self-trapped. Each charge has the lowest sites, shape and spin that were found for it, so a level may join states on unlike sites. Levels are thermodynamic. Stable charges, structures and unlabelled values are HSE06's. A level at or just beyond an edge is of a localised state, and may lie inside the real gap, above all where HSE06's is too narrow. Another functional's values are for the same charges, from its own valence band, and may lie outside its own gap. They're left out where no such state was obtained in it, or its lowest isn't counted. A state isn't counted if a carrier has over 30% of its weight spread on the far half of the atoms, so shallow, hydrogen-like levels are missing, and such a donor or acceptor shows as charged across the gap. Nor is one in which the host breaks down at an extreme charge, by joining its anions with more holes than the parts bring or by further atoms leaving their sites, though most that have a milder charge's shape do count, as do most pairs with v_O at +2. Such states weren't searched in full. A state's energy is its cell's less the perfect cell's, with its electrons exchanged at the valence band's top and no reservoir for its atoms. Its nearest atoms are in Å from its middle. An atom's moment is the spin in its share of the cell, which can be a neighbour's dangling bond's. A small v is a vacancy.", "notes_with_values_in_HSE06_unless_they_name_another_method": [], "band_gap_eV": {"HSE06": 1.14, "r2SCAN": 0.77}, "binding_energies": {"at_fixed_charge": [{"reaction": "B_Si(-1) + Na_i(+1) → B_Si–Na_i(0)", "binding_eV": {"HSE06": 0.28, "r2SCAN": 0.27, "r2SCAN_in_the_large_cell": 0.25}}], "by_fermi_level_in_HSE06": [{"fermi_level": "the valence band's top", "reaction": "B_Si(-1) + Na_i(+1) → B_Si–Na_i(0)", "binding_eV": {"HSE06": 0.28}}, {"fermi_level": "mid-gap", "reaction": "B_Si(-1) + Na_i(+1) → B_Si–Na_i(0)", "binding_eV": {"HSE06": 0.28}}, {"fermi_level": "the conduction band's bottom", "reaction": "B_Si(-1) + Na_i(+1) → B_Si–Na_i(0)", "binding_eV": {"HSE06": 0.28}}], "between_neutral_defects_in_HSE06": {"binding_eV": {"HSE06": 1.42}, "with_their_carriers_in_the_crystal": ["B_Si(-1)", "Na_i(+1)"]}}, "stable_charges_in_HSE06": [0], "charge_transition_levels": [], "parts_alone": {"B_Si": {"stable_charges_in_HSE06": [-1], "charge_transition_levels": []}, "Na_i": {"stable_charges_in_HSE06": [1], "charge_transition_levels": []}}, "states": [{"method": "HSE06, with r²SCAN's change to the finer mesh in its energy", "charge": 0, "stable_for_fermi_levels_eV": [0.0, 1.14], "net_spin_μB": 0, "structure": "One Na lies between the sites, with 1 B at 2.35 Å and 9 Si at 2.48 to 2.77 Å. One B lies on a 4-fold site of Si, with 4 Si at 2.07 to 2.18 Å and 1 Na at 2.35 Å. Those two atoms are 2.35 Å apart.", "energy_eV": {"HSE06": -1004.185}, "of_which_Kumagai_Oba_correction_eV": 0, "nearest_atoms": ["Na 0.68 0.68 0.68", "B -0.68 -0.68 -0.68", "Si -1.87 -1.87 -1.88", "Si -1.97 0.56 0.55", "Si 0.56 -1.97 0.56", "Si 0.56 0.55 -1.97", "Si 2.10 -0.78 2.10", "Si -0.78 2.10 2.10", "Si 2.10 2.10 -0.78", "Si 0.70 3.45 0.69", "Si 3.45 0.70 0.69", "Si 0.70 0.70 3.45"], "next_state_found": {"method": "HSE06, with r²SCAN's change to the finer mesh in its energy", "higher_by_eV": {"HSE06": 0.12}, "net_spin_μB": 0, "structure": "One B lies on a 4-fold site of Si, with 4 Si at 2.09 to 2.15 Å and 1 Na at 2.71 Å. One Na lies between the sites, with 9 Si at 2.46 to 2.76 Å and 1 B at 2.71 Å. Those two atoms are 2.71 Å apart."}}], "search": {"charges_tried": [-2, -1, 0, 1, 2], "r2SCAN_relaxations_in_the_small_cell": 267, "r2SCAN_relaxations_in_the_main_cell": 14, "HSE06_relaxations": 2}, "host_crystal": {"lattice": "relaxed in r²SCAN", "primitive_cell_Å": ["0.0000 2.7221 -2.7221", "-2.7221 -2.7221 0.0000", "0.0000 2.7221 2.7221"], "atoms_Å": ["Si -2.0415 0.6805 -2.0416", "Si -0.6805 2.0416 2.0416"], "static_permittivity_in_r2SCAN_xx_yy_zz": [11.7, 11.7, 11.7], "supercells": {"small": {"atoms": 64, "nearest_image_Å": 10.9}, "main": {"atoms": 216, "nearest_image_Å": 16.3, "matrix": [[-3, -6, -3], [-3, 0, 3], [-3, 0, -3]], "k_point": [0.23, -0.23, -0.25]}, "large": {"atoms": 512, "nearest_image_Å": 21.8}}}, "run_times": ["search of many r²SCAN relaxations, four at a time, in the small cell, 9 runs (64 to 65 atoms): 269 to 975 s each on 16 vCPUs (AMD EPYC).", "r²SCAN relaxation, in the main cell, 15 runs: 70 to 275 s each on 8 vCPUs (AMD EPYC, Intel Xeon).", "HSE06 band edges, in the primitive cell (2 atoms): 7 s on 32 vCPUs (AMD EPYC).", "r²SCAN band edges, in the primitive cell, 2 runs (2 atoms): 6 to 14 s each on 32 vCPUs (AMD EPYC).", "HSE06 relaxation, in the main cell, 3 runs: 7 to 8 s each on one H100.", "r²SCAN single point, in the main cell on 2×2×2 k-points, 10 runs: 87 to 317 s each on 16 vCPUs (AMD EPYC).", "r²SCAN single point, in the main cell, 2 runs: 57 to 81 s each on 8 vCPUs (AMD EPYC, Intel Xeon).", "r²SCAN relaxation, in the large cell: 113 s on 32 vCPUs (AMD EPYC).", "r²SCAN relaxation, in the large cell: 9 s on one H100."]}